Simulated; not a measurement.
{"formula": "Ba3U2VS9", "space_group": "P-3m1", "property": "effective masses", "method": {"name": "r²SCAN+rVV10 without spin–orbit coupling or phonons, as the bare bands' conductivity masses, averaged over each edge's carriers at 300 K", "program": "The DFT code and BoltzTraP2 26.3.1"}, "notes": ["A carrier's mass is the harmonic mean over directions.", "The distance to the next band is the least at one k-point, among the states within 0.1 eV of the edge.", "The moments are held in their order, which a real crystal may have lost at 300 K. Another order, even of nearly the same energy, can halve or double a heavy mass.", "Values are capped at 50 mₑ. A heavier mass is only rough, and the interpolation's noise can make it far too light.", "In reality an actinide's 5f bands are much changed by spin–orbit coupling and by correlation, which are left out, so the figures for any edge that is made of them are only a rough guide.", "The remaining notes are on the crystal's structure and ground state.", "A partly filled 5f shell has several states in r²SCAN, and a calculation can end in one that is up to 0.1 eV per atom above the lowest, with another gap and another ranking of the magnetic orders.", "The ground state's moments on uranium are the spins alone, without the orbital moments that spin–orbit coupling brings. The real moments on uranium, and their order, may be quite different, or they may vanish.", "r²SCAN puts the filled 5f levels of uranium too high and the empty ones too low, so the real gap may be much wider than r²SCAN's.", "r²SCAN+rVV10 can choose the wrong magnetic order, or give one to a crystal that really has none."], "caution": "Some of these results are doubtful; see the notes after them.", "values": {"electron_mass_mₑ": 5.5, "electron_masses_by_direction_mₑ": {"in the ab plane": 3.7, "along c": "over 50"}, "electron_density_of_states_mass_mₑ": 3.7, "effective_density_of_conduction_states_at_300_K_per_cm3": 1.8e+20, "distance_to_the_next_conduction_band_of_its_spin_eV": 0.01, "hole_mass_mₑ": 5.9, "hole_masses_by_direction_mₑ": {"in the ab plane": 4.0, "along c": "over 50"}, "hole_density_of_states_mass_mₑ": 7.7, "effective_density_of_valence_states_at_300_K_per_cm3": 5.4e+20, "distance_to_the_next_valence_band_of_its_spin_eV": 0.0}, "structure": {"cell": {"a": 7.104, "c": 8.753}, "sites": [["Ba", "1a", 0, 0, 0], ["Ba", "2d", "1/3", "2/3", 0.337], ["U", "2d", "1/3", "2/3", 0.8147], ["V", "1b", 0, 0, 0.5], ["S", "3e", 0.5, 0, 0], ["S", "6i", 0.1598, 0.8402, 0.6607]], "relaxed_in": "r²SCAN+rVV10", "starting_structure": "a calculated one from the Alexandria database"}, "ground_state": {"method": "r²SCAN+rVV10", "program": "dft", "energy_above_hull_meV_per_atom": 15, "magnetic_order": "antiferromagnetic"}, "notes_on_the_results": {"notes": ["Electrons: 3.71 mₑ in the ab plane and 340 along c, with a harmonic mean of 5.53. Their density-of-states mass, with all bands and valleys, is 3.67 mₑ. At the edge's own wavevector, the next band of its spin lies 0.08 eV higher. Among the states within 0.1 eV of the edge, that vertical distance falls to about 0.01 eV.", "Holes: 3.98 mₑ in the ab plane and 140 along c, with a harmonic mean of 5.88. Their density-of-states mass, with all bands and valleys, is 7.73 mₑ. At the edge's own wavevector, the next band of its spin lies 0.07 eV lower. Among the states within 0.1 eV of the edge, that vertical distance falls to zero.", "The gap of these bands, 0.56 eV, is well under HSE06's, 1.27, so their edges may be other states than the real ones, or have other shapes.", "The real crystal may be a metal, without these band edges.", "The magnetic cell is twice as large as the crystal's primitive cell. That folds the bands, so the next band can be the same one, brought from another wavevector."], "on_the_method": {"known_error": "We have no test on magnets or on bands as narrow as its electrons' and holes', whose masses depend strongly on the functional, and whose real carriers often hop as small polarons."}}, "run_times": {"this_property": ["r²SCAN+rVV10 single point with band energies, 6 runs (30 atoms, 72 k-points, spin-polarised): from 42 s (bands at 20 k-points) to 5.2 min (bands at 320 k-points) on 16 vCPUs, summing to 15 min.", "BoltzTraP2, band interpolation and Boltzmann transport (30 atoms, 22 bands, 186 irreducible k-points): 7 s on 4 vCPUs (AMD EPYC).", "Together these used 3.9 vCPU-hours."]}}